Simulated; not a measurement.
{"formula": "Sb2Se3", "space_group": "Pnma", "property": "core-level shift in X-ray photoemission", "of": {"line": "Sb 3d", "reference": "antimony, in space group 166"}, "method": {"name": "r²SCAN without spin–orbit coupling, with a core electron taken out of one atom in a supercell of 60 atoms, and the valence electrons relaxed (ΔSCF). Our own script subtracts the reference crystal's result", "program": "VASP 6.6.1, with our DFT code and pydefect 0.10.1 for a charged supercell's images", "known_error": "In our tests on 31 lines of mostly covalent crystals with a gap and no oxygen or halogen, it missed the measured shifts by 0.3 eV on average, usually too high, and by about 0.9 in diamond, AlN and ZnS, while in ionic oxides most shifts were about 1 eV too high."}, "notes": ["The hole leaves the supercell charged. The screening part includes a correction of +0.12 eV for its periodic images, with the electrons' permittivity of 9.8 to 18.0 that our DFT code gives in r²SCAN.", "Counted from the valence band's top, as the known error's measurements of such crystals are too, a shift tells as much of that top as of the atom's charge. Counted from the Fermi level, as most spectra are, the line would lie higher by up to that top's real distance from the conduction band. The top is r²SCAN's, whose error differs between kinds of state, so a small shift between two crystals with unlike tops may be the functional's.", "The sites of Sb are numbered as the structure lists them, and a value without a site is the mean over its atoms.", "A positive shift is a higher binding energy than the reference's. The initial-state part is from the level's depth in the ground state, and the screening part is positive where the hole is screened less well than in the reference. Satellites, vibrations and surfaces are left out.", "The level's depth is from the crystal's own cell, and the screening part from two runs of the supercell with the same settings, with the hole and without. There the hole's atom is a species of its own, and the others may have softer PAW files.", "The reference was calculated at its measured structure.", "The remaining notes are on the crystal's structure and ground state.", "Without spin–orbit coupling, a narrow gap in r²SCAN+rVV10 of a compound of Sb, Te, Hg or Tl can be too wide as well as too narrow."], "values": {"binding_energy_from_the_valence_band_top_eV": 528.48, "binding_energy_shift_eV": 0.28, "initial_state_part_eV": -0.27, "screening_part_eV": 0.55, "binding_energy_from_the_valence_band_top_by_site_eV": {"Sb1": 528.5, "Sb2": 528.46}, "binding_energy_shift_by_site_eV": {"Sb1": 0.3, "Sb2": 0.26}, "initial_state_part_by_site_eV": {"Sb1": -0.24, "Sb2": -0.29}, "screening_part_by_site_eV": {"Sb1": 0.54, "Sb2": 0.55}, "counted_from": "the valence band's top", "reference_counted_from": "the Fermi level"}, "structure": {"cell": {"a": 12.011, "b": 3.989, "c": 11.603}, "sites": [["Sb", "4c", 0.0302, 0.25, 0.1709], ["Sb", "4c", 0.3552, 0.25, 0.9615], ["Se", "4c", 0.0531, 0.25, 0.6287], ["Se", "4c", 0.2104, 0.25, 0.306], ["Se", "4c", 0.3721, 0.25, 0.5542]], "relaxed_in": "r²SCAN+rVV10", "starting_structure": "a measured one from the Crystallography Open Database"}, "ground_state": {"method": "r²SCAN+rVV10", "program": "our DFT code", "energy_above_hull_meV_per_atom": 0, "magnetic_order": "none"}, "run_times": {"this_property": ["Our DFT code, r²SCAN DFPT permittivity and Born charges with their ground state (20 atoms, 81 k-points, further k-points of its own for the field's response): 4.5 min on 16 vCPUs (AMD EPYC).", "pydefect, image-charge correction: 2 s on 4 vCPUs (Intel Xeon).", "Its runs, timed or not, include those on its reference."]}}